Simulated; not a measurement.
{"formula": "Mn2RuZnN", "space_group": "P4/mmm", "property": "optical response and colour of a metal", "method": {"name": "r²SCAN", "program": "dft", "known_error": "In our tests on 21 metals, its reflectance near 633 nm missed the measured one by 4 percentage points in the median, but by 19 to 28 in copper, TiN and AuAl₂, and in an earlier test by 38 in VN."}, "notes": ["The spectrum is that of independent particles, without local fields or spin–orbit coupling. The free electrons' damping isn't calculated, but taken as 0.1 eV. The transitions between bands are smeared by 0.1 eV, and their lifetimes, which would smooth peaks and dips, are left out.", "A reflectance is a flat surface's at normal incidence, and the colour is that of its mirror reflection in daylight. They and ε are means over polarisations. The film is free-standing and has that mean ε, and the sunlight is AM1.5G. The sphere is far smaller than the wavelength, and a value for a range is a mean over photon energy.", "These are the figures of the magnetic order that is given, and can change much with that order. The plasma energy and colour can be far off if the moments are false.", "The lowest plasmon is taken as the first energy at which ε₁ rises through zero with an ε₂ under 2, or under 5 if that zero is sharp. The strongest peak of energy loss can lie far higher. Over 8 eV ε₁ often grazes zero, so the plasmon can be many eV wide, and another zero could have counted. Its energy hasn't been tested against measurement.", "The remaining notes are on the crystal's structure and ground state.", "r²SCAN can give a metal moments that are too large, or that the real one lacks, and can choose the wrong order.", "r²SCAN's large moments on Mn made several metals' volumes over 5% too large in our tests."], "structure": {"cell": {"a": 3.892, "c": 4.046}, "sites": [["Mn", "2e", 0, 0.5, 0.5], ["Ru", "1a", 0, 0, 0], ["Zn", "1c", 0.5, 0.5, 0], ["N", "1b", 0, 0, 0.5]], "relaxed_in": "r²SCAN", "starting_structure": "a calculated one from the Alexandria database"}, "values": {"unscreened_plasma_energy_of_free_electrons_eV": 3.21, "least_unscreened_plasma_energy_over_polarisations_eV": 2.94, "polarisation_of_plasmon_and_onset": "along c", "lowest_plasmon_eV": 13.72, "interband_onset_eV": null, "reflectance_percent": {"450 nm": 45, "550 nm": 53, "633 nm": 58, "650 nm": 57}, "permittivity_at_633_nm": {"ε1": 3.7, "ε2": 29}, "interband_ε2": {"0.5 eV": 49, "0.75 eV": 28, "1 eV": 19, "1.25 eV": 15, "1.5 eV": 18, "2 eV": 27, "3 eV": 14, "5 eV": 9.9}, "colour_CIELAB": {"L*": 78, "a*": 1, "b*": 8, "C*": 8}, "sunlight_absorbed_by_an_opaque_piece_percent": 48, "daylight_through_a_10_nm_film_percent": 22, "width_of_hyperbolic_range_eV": 0.0, "absorption_of_a_small_sphere_in_water_um2_per_um3": {"400 to 700 nm": 14, "700 to 1350 nm": 4.8}, "mean_interband_ε2_from_800_to_2500_nm": 23}, "ground_state": {"method": "r²SCAN", "program": "dft", "energy_above_hull_meV_per_atom": 78, "magnetic_order": "antiferromagnetic"}, "notes_on_the_results": {"notes": ["The free electrons' plasma energy is 3.21 eV (2.9 across c and 3.7 along c). The plasmon is given for light polarised along c, where the crystal conducts best. That polarisation's ε₁ first rises through zero at 1.16 eV, but with an ε₂ of 22 that is too damped to count as a plasmon. The lowest zero that is sharp, or has little loss, is the plasmon at 13.72 eV.", "Up to 8 eV, the mean ε₂ of the transitions between bands has a local peak of 29 at 1.9 eV. For light polarised along c, the ε₂ of the transitions between bands is already over 1 at 0.3 eV, the lowest energy that is looked at, so no onset is given. A clear window, in which it stays under 1 just above the plasmon, is looked for only where the plasmon lies under 5 eV.", "At 633 nm, by axis, ε is 5.6 + 28i across c and −0.24 + 30i along c. Depending on the polarisation, it reflects 56% across c and 60% along c, a contrast of 4 points.", "The absorption of a small sphere of it in water has no strong, clear peak between 0.5 and 5 eV, but rises to 50 μm² per μm³ by 5 eV. The sphere's plasmon needs ε₁ near −3.5 and a small ε₂.", "From 1.96 eV to 2.52 eV, ε₁ is negative for one polarisation and positive for another, and that is the widest of several such stretches. But to count as hyperbolic it has to be larger in size than ε₂ in both, and no such range is 0.05 eV wide. Within that stretch it comes nearest at 2.36 eV, where ε is 3.1 + 19i across c and −5.0 + 15i along c."]}, "run_times": {"this_property": ["r²SCAN single point with independent-particle optics (10 atoms, 726 k-points, 363-point k-mesh for the optics, 134 bands, k·p interpolation between the k-points, spin-polarised): 4.3 min on 4 vCPUs (Intel Xeon)."]}}